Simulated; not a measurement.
{"formula": "VSiTe", "space_group": "P4/nmm", "property": "magnetic ordering temperature, exchange couplings and magnons", "method": {"name": "r²SCAN linear response, with a classical Monte Carlo", "program": "The DFT code and UppASD 6.0.2"}, "notes": ["The spins are turned slightly, with all the electrons free to relax, and the energy is mapped on E = −Σ J e·e over pairs of unit vectors, so a positive J favours parallel spins.", "The model leaves out anisotropy, which can hold a collinear order against a small gain.", "The Curie–Weiss temperature is much rougher than an ordering temperature, and can have the wrong sign where couplings compete.", "A coupling's neighbours are the number of such pairs that an atom of its first site has, on average.", "The values leave out spin–orbit coupling."], "caution": "Some of these results are doubtful; see the notes after them.", "structure": {"origin_choice": 2, "cell": {"a": 3.442, "c": 9.741}, "sites": [["V", "2c", 0.25, 0.25, 0.1914], ["Si", "2a", 0.75, 0.25, 0], ["Te", "2c", 0.25, 0.25, 0.6684]], "relaxed_in": "r²SCAN+rVV10", "starting_structure": "a calculated one from the Alexandria database"}, "values": {"neel_temperature_K": null, "mean_field_temperature_K": null, "curie_weiss_temperature_K": 106, "model_keeps_the_order": false, "magnon_bandwidth_meV": null, "mean_spins_with_what_they_induce_μB": {"V": 0.85}, "chief_couplings": [{"pair": "V–V", "distance_Å": 3.44, "neighbours": 4, "spins": "opposed", "J_meV": -13.4}, {"pair": "V–V", "distance_Å": 4.45, "neighbours": 2, "spins": "opposed", "J_meV": 4.2}, {"pair": "V–V", "distance_Å": 4.45, "neighbours": 2, "spins": "parallel", "J_meV": 2.1}, {"pair": "V–V", "distance_Å": 4.87, "neighbours": 4, "spins": "parallel", "J_meV": 6.8}, {"pair": "V–V", "distance_Å": 6.6, "neighbours": 4, "spins": "opposed", "J_meV": 2.4}, {"pair": "V–V", "distance_Å": 6.6, "neighbours": 4, "spins": "parallel", "J_meV": 1.4}, {"pair": "V–V", "distance_Å": 6.88, "neighbours": 4, "spins": "parallel", "J_meV": 3.9}, {"pair": "V–V", "distance_Å": 7.7, "neighbours": 8, "spins": "opposed", "J_meV": 1.8}, {"pair": "V–V", "distance_Å": 8.2, "neighbours": 4, "spins": "half opposed", "J_meV": 3.1}, {"pair": "V–V", "distance_Å": 9.74, "neighbours": 2, "spins": "parallel", "J_meV": -2.5}, {"pair": "V–V", "distance_Å": 9.74, "neighbours": 2, "spins": "parallel", "J_meV": -1.9}, {"pair": "V–V", "distance_Å": 9.74, "neighbours": 2, "spins": "parallel", "J_meV": 0.2}]}, "ground_state": {"method": "r²SCAN+rVV10", "program": "dft", "energy_above_hull_meV_per_atom": 150, "magnetic_order": "antiferromagnetic"}, "notes_on_the_results": {"notes": ["The state that began with all its spins parallel has moments of quite other sizes, and lies 6.5 meV per spin above this order in r²SCAN+rVV10, which is far less than in the model. So its spins don't follow the model, and none of these values can be relied on.", "In this calculation it is a metal.", "All of one atom's couplings add up to: V +65.7 meV. In such a sum each counts as positive where it favours this order. The model fades them out between 12 and 24 Å, and each sum is of the faded ones, though the chief couplings are given whole. Pairs that the crystal's symmetry relates have different couplings in this order, which no Heisenberg model on a rigid lattice would give. The couplings are therefore averaged, and then add up to: V +76.0 meV. In the model, parallel spins lie 24 meV per spin above this order, with the structure held.", "Cooled in UppASD, the model ends in a spiral or canted state, 0.40 meV per spin below this order. That gain is 1.0% of the cooled state's energy. In that state the V–V pairs at 6.88 Å that are parallel in this order have a mean cosine of +0.77, and the V–V pairs at 7.70 Å that are opposed in this order have a mean cosine of −0.72. That is for the averaged couplings. With those that were calculated, a small turn lowers this order's energy markedly, so a canted state or another order may lie lower.", "In a classical Monte Carlo (UppASD) the cooled state orders at 129 K, against 296 K in mean field. Since that state isn't the collinear order that was calculated, neither of its temperatures is given as a value. Couplings from small turns may not hold so far from the calculated order, so they suggest only that turning some spins would lower it. Moments this small change their size as they turn, which the model leaves out, so the temperatures may be wrong by a factor of two or more.", "The response is on a k-mesh of 490 points, with a smearing of 0.1 eV.", "A metal's distant couplings converge slowly. In our test on 142 metals of up to 16 atoms, by the force theorem, a k-mesh 1.5 times as fine, with the couplings faded out by 36 Å, changed the mean-field temperature by a median 1%. It changed those stiffnesses and magnon speeds that we would give as values by a median 3%, and one in ten by over 14%, and it reversed the order's stability against small turns in 9 of the metals.", "The remaining notes are on the crystal's structure and ground state.", "DFT often gives a metal weak moments that the real one lacks, so this one's may not be real."]}, "run_times": {"this_property": ["r²SCAN single point (12 atoms, 64 k-points, spin-polarised, light settings): 24 s on 4 vCPUs (AMD EPYC).", "r²SCAN single point with exchange couplings (12 atoms, 490 k-points, spin-polarised): 13 min on 16 vCPUs (Intel Xeon).", "UppASD, classical Heisenberg Monte Carlo temperature scan with the model's ground state (4 spins and 2,016 couplings per cell, supercells of some thousands of spins): 15 min on 2 vCPUs (AMD EPYC).", "Together these used 4.0 vCPU-hours."]}}